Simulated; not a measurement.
{"formula": "Ba3Bi2PuO9", "space_group": "P-3m1", "property": "refractive index and optical absorption", "method": {"name": "r²SCAN by independent particles, moved to HSE06's gap, without excitons, local fields, phonons or spin–orbit coupling", "program": "dft", "known_error": "We have no test on magnets, and in our tests on 54 other crystals with direct gaps over 1.2 eV, it missed the refractive index measured below the gap by 3% on average."}, "notes": ["Spin–orbit coupling, which is left out, splits a partly filled f shell, and may change the gap and this spectrum markedly.", "The onsets share the error of HSE06's gap. We have no test on such magnets, and in our tests on four magnetic dioxides of actinides HSE06 missed the measured gap by 0.3 eV on average.", "The remaining notes are on the crystal's structure and ground state.", "A partly filled 5f shell has several states in r²SCAN, and a calculation can end in one that is up to 0.1 eV per atom above the lowest, with another gap and another ranking of the magnetic orders.", "r²SCAN puts the filled 5f levels of plutonium too high and the empty ones too low, so the real gap may be much wider than r²SCAN's, as it was by 1.5 to 2 eV in our tests of three dioxides.", "The ground state's two gaps alone don't show whether spin–orbit coupling has inverted the bands.", "r²SCAN can choose the wrong magnetic order, or give one to a crystal that really has none."], "caution": "Some of these results are doubtful; see the notes after them.", "structure": {"cell": {"a": 6.265, "c": 7.643}, "sites": [["Ba", "1a", 0, 0, 0], ["Ba", "2d", "1/3", "2/3", 0.3183], ["Bi", "2d", "1/3", "2/3", 0.8337], ["Pu", "1b", 0, 0, 0.5], ["O", "3e", 0.5, 0, 0], ["O", "6i", 0.154, 0.846, 0.6601]], "relaxed_in": "r²SCAN", "starting_structure": "a calculated one from the Alexandria database"}, "values": {"refractive_index_at_long_wavelengths": 2.83, "electronic_permittivity": 7.99, "refractive_index_at_589_nm": 2.68, "refractive_index_at_589_nm_by_polarisation": {"across c": 2.65, "along c": 2.73}, "birefringence_at_long_wavelengths": 0.129, "birefringence_at_589_nm": 0.3, "abbe_number": null, "onset_of_direct_absorption_at_1_per_μm_eV": 1.03, "onset_above_band_gap_eV": 0.17, "onset_of_direct_absorption_at_10_per_μm_eV": 1.64, "direct_absorption_at_589_nm_per_μm": 26, "efficiency_of_an_ideal_solar_cell_0.5_μm_thick_by_direct_absorption_percent": 24.8}, "ground_state": {"method": "r²SCAN", "program": "dft", "energy_above_hull_meV_per_atom": 56, "magnetic_order": "antiferromagnetic"}, "notes_on_the_results": {"notes": ["Every transition is moved up by 0.76 eV, which makes the least direct gap 0.99 eV, as in HSE06. The band gap in HSE06 is 0.86 eV, and without phonons nothing is absorbed between the two.", "The transition across r²SCAN's least direct gap is forbidden or nearly so: its Kane energy 2|p|²/m is under 0.01 eV. The first transition at that point whose mean Kane energy is 1 eV or more lies 1.41 eV higher.", "The polarisations' onsets lie close together: their spread, from where one reaches 1 per μm to where all do, is 0.03 eV.", "Up to 8 eV, the mean ε₂, smoothed by 0.1 eV, has 5 peaks, of which the lowest in energy and the most prominent are 6.3 at 1.8 eV, 4.6 at 3.3 eV, 3.5 at 4.5 eV and 5.0 at 7.6 eV.", "Light of 589 nm lies above the direct gap, so the index there is the real part of a complex one, which we haven't tested and which can change fast with the wavelength. The mean index doesn't rise from 656 nm to 486, where it is 2.91 and 2.43, so it has no Abbe number.", "Sunlight (AM1.5G) offers 52.1 mA/cm² above the band gap of 0.86 eV, of which a film 500 nm thick on a mirror, with no reflection at its front, absorbs 46.8 by direct transitions. With only the radiative loss of a perfect absorber with that gap, a film's efficiency would be 24.8%. That is as uncertain as the absorption near the edge.", "The shift exceeds the gap that it corrects, so the strength of the absorption near the edge is uncertain. Where that absorption is strong, the index is uncertain too, even at long wavelengths. In a magnet one shift for all transitions is crude, and those within an ion's own shell, which colour many such crystals, are missing. Its magnetic order, with its orbitals, has less symmetry than the given structure, and so adds to any difference between polarisations. Domains, or warmth, would average that part out. With Bi and Pu, spin–orbit coupling could lower the edge by anything from almost nothing to about 1.2 eV, and no value from this spectrum is corrected for that. If p, d or f levels of Bi and Pu form a band edge, spin–orbit coupling mixes them, which can brighten a weak or forbidden transition, though not one that parity forbids. r²SCAN misplaces the f levels of Pu, so the transitions from or to them are unreliable.", "The order of its spins splits polarisations that the given structure makes alike, so the spread of the onsets is unsure, and the birefringence may owe something to that order.", "The remaining notes are on the crystal's structure and ground state.", "The ground state's moments on plutonium are the spins alone, without the orbital moments that spin–orbit coupling brings. The real moments on plutonium, and their order, may be quite different, or they may vanish."]}, "run_times": {"this_property": ["HSE06 single point with band energies, 4 runs (30 atoms, 18 k-points, spin-polarised): from 66 min (bands at 6 k-points) to 86 min (bands at 7 k-points) on 16 vCPUs (Intel Xeon), summing to 4.8 h.", "PBEsol+U single point, 5 runs (30 atoms, 8 k-points, spin-polarised): 55 s to 2.5 min each on 4 vCPUs (Intel Xeon), summing to 8.7 min.", "PBEsol+U search for the lowest filling of the orbitals (30 atoms, 8 k-points, spin-polarised, light settings): 18 min on 4 vCPUs (Intel Xeon).", "HSE06 single point (30 atoms, 18 k-points, spin-polarised): 34 min on 16 vCPUs (Intel Xeon).", "r²SCAN single point with independent-particle optics, 2 runs (30 atoms, 72 k-points, spin-polarised): 86 s (1 k-point for the optics, 90 empty bands) and 2.5 h (158 empty bands, k·p interpolation between the k-points) on 16 vCPUs (Intel Xeon).", "Together these used 128 vCPU-hours."]}}